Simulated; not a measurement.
{"material": "amorphous Sr₀.₇Tb₀.₃O₁.₁₅ on 4H-SiC", "family": "amorphous insulators on GaN and silicon carbide", "design": {"channel": "4H-SiC", "host": "Sr", "guest": "Tb", "share": 0.3, "nitrogen": 0}, "what": "one periodic stack of amorphous Sr₀.₇Tb₀.₃O₁.₁₅ and 4H-SiC(0001), with two interfaces", "formula": "Sr28Tb12C120H24O58Si120", "method": "Quenched from the melt with the learned potential PET-MAD, and partly relaxed in r²SCAN (our DFT code) with the channel's inner planes held. The barriers use this stack's line-up, HSE06 edges for the channel, and dielectric-dependent PBE0 edges for the vibrating glass. The channel is two mirrored halves, whose backs are capped with hydrogen and face each other across a gap.", "check_against_measurements": {"summary": "Barriers for holes were compared with 18 photoemission values from three groups, mostly of simple oxides on GaN. A change of insulator within one group's values was 0.63 eV off, against 1.03 eV for predicting no change, but among the metal oxides alone it was hardly better than predicting no change. Barriers for electrons failed the same check (1.6 eV off, no better than no change), and oxynitrides, the interface's own dipole and the other properties are unchecked.", "properties": {"barrier for holes": {"bar": "missed, with an error in a change of 0.63 eV, where 0.5 was allowed and predicting no change gives 1.03", "least_change_taken_as_resolved": "0.65 eV"}}, "failed": {"barrier for electrons": "an error in a change of 1.63 eV, against a bar of 0.50 and 1.60 for predicting no change"}}, "known_limit": "Against 12 measured cases on GaN and SiC, ten of this method's conduction edges were within about 0.8 eV, as often high as low. MgO's was about 3 eV too low, and that of an oxide of Al and Ti 1.5 eV too high. So a change in the barrier for electrons between insulators was no better than predicting none. Where our DFT code holds a lanthanide's 4f shell in the core, it uses pslibrary's PAW files with an added f projector. That projector was set by agreement with VASP, so a repeat in VASP isn't wholly independent.", "caveats": ["The learned potential treated Tb as Y. DFT has Tb with its 4f shell in the core, so the edges leave out any 4f levels.", "By our own rule, a cell is partly crystallised if its cations' strongest Bragg peak is over half a perfect crystal's. Glassy ones have 0.15 to 0.4 of it, and some lie between.", "The hybrid's gaps of these glasses can miss those of real films by about 2 eV either way. Silica's is 9.9 eV against a measured 8.9 (Afanas'ev and Stesmans, 2000), and MgO's barriers on GaN are 2.3 eV for holes and 0.1 for electrons, against a measured 1.2 and 2.8 (Supardan and colleagues, 2019)."], "quench_ps": 13.8, "partly_crystallised": false, "strongest_bragg_peak_of_the_cations": 0.371, "barriers_ev": {"electrons": -0.031, "holes": 1.551}, "r2scan_gap_at_one_k_point_ev": 0.491, "largest_force_left_ev_angstrom": 0.095, "structure_from_learned_potential": {"lattice_angstrom": [[9.228, 5.328, 0.0], [-9.228, 5.328, 0.0], [0.0, 0.0, 48.788]], "sites_fractional": [["Si", 0.9969, 0.4953, 0.5648], ["Si", 0.167, 0.8393, 0.5634], ["Si", 0.9989, 0.0039, 0.5627], ["Si", 0.1695, 0.338, 0.5635], ["Si", 0.3362, 0.673, 0.5642], ["Si", 0.3319, 0.1678, 0.5522], ["Si", 0.4978, 0.4982, 0.5617], ["Si", 0.67, 0.8304, 0.5625], ["Si", 0.5012, 0.0051, 0.5627], ["Si", 0.6664, 0.3338, 0.5619], ["Si", 0.8423, 0.67, 0.563], ["Si", 0.8266, 0.162, 0.563], ["C", 0.1656, 0.6682, 0.5511], ["C", 0.334, 0.0005, 0.5483], ["C", 0.1655, 0.1701, 0.5485], ["C", 0.3337, 0.5045, 0.5495], ["C", 0.5027, 0.8369, 0.5501], ["C", 0.5002, 0.3345, 0.5476], ["C", 0.6689, 0.6638, 0.5495], ["C", 0.8322, 0.9994, 0.549], ["C", 0.6654, 0.1678, 0.5486], ["C", 0.8348, 0.5001, 0.5495], ["C", 0.0028, 0.839, 0.5491], ["C", 0.9987, 0.3306, 0.5504], ["Si", 0.1658, 0.6662, 0.5114], ["Si", 0.3335, 0.9988, 0.5092], ["Si", 0.1652, 0.1673, 0.5093], ["Si", 0.333, 0.5016, 0.5107], ["Si", 0.5007, 0.8339, 0.5109], ["Si", 0.5012, 0.3346, 0.5089], ["Si", 0.6673, 0.6665, 0.5107], ["Si", 0.8327, 0.9995, 0.5105], ["Si", 0.667, 0.1667, 0.5103], ["Si", 0.8343, 0.5001, 0.5108], ["Si", 0.9999, 0.8337, 0.5106], ["Si", 0.9996, 0.3333, 0.5112], ["C", 0.1667, 0.5, 0.4973], ["C", 0.3333, 0.8333, 0.4973], ["C", 0.1667, 1.0, 0.4973], ["C", 0.3333, 0.3333, 0.4973], ["C", 0.5, 0.6667, 0.4973], ["C", 0.5, 0.1667, 0.4973], ["C", 0.6667, 0.5, 0.4973], ["C", 0.8333, 0.8333, 0.4973], ["C", 0.6667, 1.0, 0.4973], ["C", 0.8333, 0.3333, 0.4973], ["C", 0.0, 0.6667, 0.4973], ["C", 0.0, 0.1667, 0.4973], ["Si", 0.1667, 0.5, 0.4585], ["Si", 0.3333, 0.8333, 0.4585], ["Si", 0.1667, 1.0, 0.4585], ["Si", 0.3333, 0.3333, 0.4585], ["Si", 0.5, 0.6667, 0.4585], ["Si", 0.5, 0.1667, 0.4585], ["Si", 0.6667, 0.5, 0.4585], ["Si", 0.8333, 0.8333, 0.4585], ["Si", 0.6667, 1.0, 0.4585], ["Si", 0.8333, 0.3333, 0.4585], ["Si", 0.0, 0.6667, 0.4585], ["Si", 0.0, 0.1667, 0.4585], ["C", 0.1667, 0.6667, 0.4456], ["C", 0.3333, 0.0, 0.4456], ["C", 0.1667, 0.1667, 0.4456], ["C", 0.3333, 0.5, 0.4456], ["C", 0.5, 0.8333, 0.4456], ["C", 0.5, 0.3333, 0.4456], ["C", 0.6667, 0.6667, 0.4456], ["C", 0.8333, 0.0, 0.4456], ["C", 0.6667, 0.1667, 0.4456], ["C", 0.8333, 0.5, 0.4456], ["C", 0.0, 0.8333, 0.4456], ["C", 0.0, 0.3333, 0.4456], ["Si", 0.1667, 0.6667, 0.4069], ["Si", 0.3333, 0.0, 0.4069], ["Si", 0.1667, 0.1667, 0.4069], ["Si", 0.3333, 0.5, 0.4069], ["Si", 0.5, 0.8333, 0.4069], ["Si", 0.5, 0.3333, 0.4069], ["Si", 0.6667, 0.6667, 0.4069], ["Si", 0.8333, 0.0, 0.4069], ["Si", 0.6667, 0.1667, 0.4069], ["Si", 0.8333, 0.5, 0.4069], ["Si", 0.0, 0.8333, 0.4069], ["Si", 0.0, 0.3333, 0.4069], ["C", 1.0, 0.5, 0.3941], ["C", 0.1667, 0.8333, 0.3941], ["C", 0.0, 0.0, 0.3941], ["C", 0.1667, 0.3333, 0.3941], ["C", 0.3333, 0.6667, 0.3941], ["C", 0.3333, 0.1667, 0.3941], ["C", 0.5, 0.5, 0.3941], ["C", 0.6667, 0.8333, 0.3941], ["C", 0.5, 1.0, 0.3941], ["C", 0.6667, 0.3333, 0.3941], ["C", 0.8333, 0.6667, 0.3941], ["C", 0.8333, 0.1667, 0.3941], ["Si", 1.0, 0.5, 0.3553], ["Si", 0.1667, 0.8333, 0.3553], ["Si", 0.0, 0.0, 0.3553], ["Si", 0.1667, 0.3333, 0.3553], ["Si", 0.3333, 0.6667, 0.3553], ["Si", 0.3333, 0.1667, 0.3553], ["Si", 0.5, 0.5, 0.3553], ["Si", 0.6667, 0.8333, 0.3553], ["Si", 0.5, 1.0, 0.3553], ["Si", 0.6667, 0.3333, 0.3553], ["Si", 0.8333, 0.6667, 0.3553], ["Si", 0.8333, 0.1667, 0.3553], ["C", 0.1667, 0.6667, 0.3423], ["C", 0.3333, 0.0, 0.3423], ["C", 0.1667, 0.1667, 0.3423], ["C", 0.3333, 0.5, 0.3423], ["C", 0.5, 0.8333, 0.3423], ["C", 0.5, 0.3333, 0.3423], ["C", 0.6667, 0.6667, 0.3423], ["C", 0.8333, 0.0, 0.3423], ["C", 0.6667, 0.1667, 0.3423], ["C", 0.8333, 0.5, 0.3423], ["C", 0.0, 0.8333, 0.3423], ["C", 0.0, 0.3333, 0.3423], ["H", 0.1667, 0.6667, 0.3204], ["H", 0.3333, 0.0, 0.3204], ["H", 0.1667, 0.1667, 0.3204], ["H", 0.3333, 0.5, 0.3204], ["H", 0.5, 0.8333, 0.3204], ["H", 0.5, 0.3333, 0.3204], ["H", 0.6667, 0.6667, 0.3204], ["H", 0.8333, 0.0, 0.3204], ["H", 0.6667, 0.1667, 0.3204], ["H", 0.8333, 0.5, 0.3204], ["H", 0.0, 0.8333, 0.3204], ["H", 0.0, 0.3333, 0.3204], ["Si", 0.9993, 0.5048, 0.9993], ["Si", 0.1686, 0.8374, 0.9983], ["Si", 0.0031, 0.0015, 0.9985], ["Si", 0.1675, 0.3337, 0.9982], ["Si", 0.3302, 0.6723, 0.9986], ["Si", 0.3397, 0.1735, 0.9993], ["Si", 0.4969, 0.5054, 0.9983], ["Si", 0.6673, 0.8374, 0.9986], ["Si", 0.4987, 0.9978, 0.0082], ["Si", 0.6684, 0.3333, 0.9989], ["Si", 0.8327, 0.6696, 0.9982], ["Si", 0.8363, 0.1663, 0.0083], ["C", 0.1652, 0.6701, 0.0129], ["C", 0.3352, 0.004, 0.0132], ["C", 0.1691, 0.1684, 0.0122], ["C", 0.3298, 0.5027, 0.0121], ["C", 0.501, 0.833, 0.0136], ["C", 0.5039, 0.3387, 0.0123], ["C", 0.6662, 0.6707, 0.012], ["C", 0.8359, 0.9997, 0.0133], ["C", 0.6676, 0.1664, 0.0137], ["C", 0.8317, 0.501, 0.0124], ["C", 0.0011, 0.8356, 0.0121], ["C", 0.0013, 0.3361, 0.0127], ["Si", 0.1657, 0.6672, 0.0511], ["Si", 0.3324, 0.0003, 0.0523], ["Si", 0.1677, 0.1673, 0.0509], ["Si", 0.3325, 0.5001, 0.0508], ["Si", 0.4997, 0.8316, 0.0524], ["Si", 0.5009, 0.3355, 0.0509], ["Si", 0.6665, 0.6669, 0.0507], ["Si", 0.8342, 0.9987, 0.0523], ["Si", 0.6668, 0.1675, 0.0533], ["Si", 0.8329, 0.5013, 0.051], ["Si", 0.0001, 0.8332, 0.0508], ["Si", 0.0016, 0.3349, 0.0521], ["C", 0.1667, 0.5, 0.0644], ["C", 0.3333, 0.8333, 0.0644], ["C", 0.1667, 1.0, 0.0644], ["C", 0.3333, 0.3333, 0.0644], ["C", 0.5, 0.6667, 0.0644], ["C", 0.5, 0.1667, 0.0644], ["C", 0.6667, 0.5, 0.0644], ["C", 0.8333, 0.8333, 0.0644], ["C", 0.6667, 1.0, 0.0644], ["C", 0.8333, 0.3333, 0.0644], ["C", 0.0, 0.6667, 0.0644], ["C", 0.0, 0.1667, 0.0644], ["Si", 0.1667, 0.5, 0.1032], ["Si", 0.3333, 0.8333, 0.1032], ["Si", 0.1667, 1.0, 0.1032], ["Si", 0.3333, 0.3333, 0.1032], ["Si", 0.5, 0.6667, 0.1032], ["Si", 0.5, 0.1667, 0.1032], ["Si", 0.6667, 0.5, 0.1032], ["Si", 0.8333, 0.8333, 0.1032], ["Si", 0.6667, 1.0, 0.1032], ["Si", 0.8333, 0.3333, 0.1032], ["Si", 0.0, 0.6667, 0.1032], ["Si", 0.0, 0.1667, 0.1032], ["C", 0.1667, 0.6667, 0.1161], ["C", 0.3333, 0.0, 0.1161], ["C", 0.1667, 0.1667, 0.1161], ["C", 0.3333, 0.5, 0.1161], ["C", 0.5, 0.8333, 0.1161], ["C", 0.5, 0.3333, 0.1161], ["C", 0.6667, 0.6667, 0.1161], ["C", 0.8333, 0.0, 0.1161], ["C", 0.6667, 0.1667, 0.1161], ["C", 0.8333, 0.5, 0.1161], ["C", 0.0, 0.8333, 0.1161], ["C", 0.0, 0.3333, 0.1161], ["Si", 0.1667, 0.6667, 0.1548], ["Si", 0.3333, 0.0, 0.1548], ["Si", 0.1667, 0.1667, 0.1548], ["Si", 0.3333, 0.5, 0.1548], ["Si", 0.5, 0.8333, 0.1548], ["Si", 0.5, 0.3333, 0.1548], ["Si", 0.6667, 0.6667, 0.1548], ["Si", 0.8333, 0.0, 0.1548], ["Si", 0.6667, 0.1667, 0.1548], ["Si", 0.8333, 0.5, 0.1548], ["Si", 0.0, 0.8333, 0.1548], ["Si", 0.0, 0.3333, 0.1548], ["C", 1.0, 0.5, 0.1676], ["C", 0.1667, 0.8333, 0.1676], ["C", 0.0, 0.0, 0.1676], ["C", 0.1667, 0.3333, 0.1676], ["C", 0.3333, 0.6667, 0.1676], ["C", 0.3333, 0.1667, 0.1676], ["C", 0.5, 0.5, 0.1676], ["C", 0.6667, 0.8333, 0.1676], ["C", 0.5, 1.0, 0.1676], ["C", 0.6667, 0.3333, 0.1676], ["C", 0.8333, 0.6667, 0.1676], ["C", 0.8333, 0.1667, 0.1676], ["Si", 1.0, 0.5, 0.2064], ["Si", 0.1667, 0.8333, 0.2064], ["Si", 0.0, 0.0, 0.2064], ["Si", 0.1667, 0.3333, 0.2064], ["Si", 0.3333, 0.6667, 0.2064], ["Si", 0.3333, 0.1667, 0.2064], ["Si", 0.5, 0.5, 0.2064], ["Si", 0.6667, 0.8333, 0.2064], ["Si", 0.5, 1.0, 0.2064], ["Si", 0.6667, 0.3333, 0.2064], ["Si", 0.8333, 0.6667, 0.2064], ["Si", 0.8333, 0.1667, 0.2064], ["C", 0.1667, 0.6667, 0.2194], ["C", 0.3333, 0.0, 0.2194], ["C", 0.1667, 0.1667, 0.2194], ["C", 0.3333, 0.5, 0.2194], ["C", 0.5, 0.8333, 0.2194], ["C", 0.5, 0.3333, 0.2194], ["C", 0.6667, 0.6667, 0.2194], ["C", 0.8333, 0.0, 0.2194], ["C", 0.6667, 0.1667, 0.2194], ["C", 0.8333, 0.5, 0.2194], ["C", 0.0, 0.8333, 0.2194], ["C", 0.0, 0.3333, 0.2194], ["H", 0.1667, 0.6667, 0.2413], ["H", 0.3333, 0.0, 0.2413], ["H", 0.1667, 0.1667, 0.2413], ["H", 0.3333, 0.5, 0.2413], ["H", 0.5, 0.8333, 0.2413], ["H", 0.5, 0.3333, 0.2413], ["H", 0.6667, 0.6667, 0.2413], ["H", 0.8333, 0.0, 0.2413], ["H", 0.6667, 0.1667, 0.2413], ["H", 0.8333, 0.5, 0.2413], ["H", 0.0, 0.8333, 0.2413], ["H", 0.0, 0.3333, 0.2413], ["Sr", 0.7698, 0.9513, 0.684], ["Sr", 0.6758, 0.6138, 0.6232], ["O", 0.684, 0.2061, 0.7927], ["O", 0.6259, 0.9, 0.8347], ["O", 0.6753, 0.8199, 0.5959], ["Tb", 0.0986, 0.9107, 0.6926], ["O", 0.274, 0.7831, 0.7907], ["O", 0.2823, 0.066, 0.9074], ["O", 0.0098, 0.0537, 0.6685], ["Tb", 0.1858, 0.1565, 0.9367], ["Sr", 0.641, 0.4717, 0.9379], ["Sr", 0.7651, 0.3542, 0.7518], ["O", 0.4849, 0.5079, 0.9656], ["O", 0.1395, 0.7728, 0.7226], ["Tb", 0.072, 0.2742, 0.8825], ["Sr", 0.7831, 0.3405, 0.6311], ["O", 0.675, 0.1521, 0.912], ["Sr", 0.9888, 0.1922, 0.6272], ["O", 0.8797, 0.7444, 0.9077], ["O", 0.1746, 0.4963, 0.6615], ["O", 0.4371, 0.4496, 0.7014], ["O", 0.3447, 0.6845, 0.5979], ["O", 0.8324, 0.671, 0.9651], ["Sr", 0.3473, 0.5119, 0.6269], ["O", 0.6027, 0.4334, 0.8908], ["Sr", 0.0545, 0.9396, 0.8766], ["O", 0.9965, 0.1741, 0.8062], ["O", 0.968, 0.6967, 0.6635], ["O", 0.6461, 0.328, 0.5944], ["O", 0.6749, 0.8072, 0.7794], ["O", 0.6696, 0.3019, 0.9666], ["Sr", 0.6013, 0.3732, 0.8119], ["O", 0.9884, 0.4807, 0.5982], ["Sr", 0.2078, 0.9596, 0.7602], ["O", 0.2419, 0.1179, 0.7199], ["Sr", 0.0166, 0.5436, 0.6958], ["O", 0.2733, 0.0155, 0.66], ["O", 0.5761, 0.3735, 0.6492], ["O", 0.7499, 0.3865, 0.7047], ["Tb", 0.8452, 0.939, 0.8099], ["Tb", 0.4023, 0.2559, 0.8757], ["Sr", 0.7002, 0.563, 0.6872], ["O", 0.9941, 0.0062, 0.9655], ["O", 0.8905, 0.8158, 0.8399], ["Tb", 0.7839, 0.7298, 0.7546], ["O", 0.6543, 0.8426, 0.8986], ["Sr", 0.8876, 0.2661, 0.9419], ["O", 0.6748, 0.8641, 0.9664], ["Sr", 0.4736, 0.6713, 0.8091], ["O", 0.1832, 0.8669, 0.5961], ["O", 0.1538, 0.3234, 0.9651], ["O", 0.1814, 0.1839, 0.8552], ["O", 0.8682, 0.6821, 0.5959], ["Sr", 0.1702, 0.2798, 0.6958], ["Sr", 0.9997, 0.6884, 0.8116], ["Sr", 0.0328, 0.8924, 0.6289], ["O", 0.3482, 0.1905, 0.7901], ["Tb", 0.2366, 0.2792, 0.8129], ["O", 0.5717, 0.7567, 0.6555], ["O", 0.0085, 0.0288, 0.5953], ["Tb", 0.8838, 0.3009, 0.8141], ["Sr", 0.4808, 0.0084, 0.8129], ["O", 0.3503, 0.1716, 0.9664], ["O", 0.4878, 0.4739, 0.5945], ["O", 0.9667, 0.8509, 0.781], ["O", 0.1795, 0.3363, 0.5966], ["Sr", 0.471, 0.2114, 0.6872], ["O", 0.2782, 0.3339, 0.9068], ["Sr", 0.4117, 0.1813, 0.6164], ["Sr", 0.7906, 0.3761, 0.8793], ["O", 0.737, 0.1041, 0.6512], ["O", 0.1867, 0.8591, 0.9659], ["Sr", 0.6756, 0.6663, 0.8691], ["O", 0.8681, 0.2102, 0.8589], ["Tb", 0.8105, 0.8746, 0.931], ["O", 0.6566, 0.4971, 0.7652], ["O", 0.8317, 0.8005, 0.7121], ["Sr", 0.033, 0.6807, 0.9351], ["Sr", 0.3784, 0.6344, 0.6928], ["O", 0.5245, 0.149, 0.8553], ["O", 0.8007, 0.1439, 0.5961], ["Sr", 0.4504, 0.044, 0.9383], ["Tb", 0.6645, 0.0254, 0.8747], ["O", 0.1755, 0.4811, 0.7241], ["O", 0.3393, 0.7026, 0.9667], ["Tb", 0.6072, 0.9379, 0.6217], ["O", 0.491, 0.0137, 0.5961], ["O", 0.9793, 0.088, 0.9109], ["O", 0.4486, 0.4519, 0.8361], ["Sr", 0.3973, 0.3716, 0.7497], ["Sr", 0.1476, 0.6734, 0.6261], ["O", 0.9958, 0.4956, 0.9667], ["O", 0.0408, 0.4359, 0.9069], ["O", 0.9779, 0.4789, 0.7812], ["O", 0.2889, 0.4702, 0.7836], ["Tb", 0.1858, 0.582, 0.7635], ["Sr", 0.3053, 0.5332, 0.9337], ["O", 0.8444, 0.4674, 0.8341]]}, "structure_after_r2scan": {"lattice_angstrom": [[9.228, 5.328, 0.0], [-9.228, 5.328, 0.0], [0.0, 0.0, 48.788]], "sites_fractional": [["Si", 0.994, 0.4931, 0.5642], ["Si", 0.1636, 0.8316, 0.5634], ["Si", 0.0031, 0.0007, 0.5623], ["Si", 0.1664, 0.334, 0.5626], ["Si", 0.3347, 0.6684, 0.5642], ["Si", 0.3336, 0.1688, 0.5524], ["Si", 0.4986, 0.5006, 0.5611], ["Si", 0.6738, 0.8317, 0.5622], ["Si", 0.5055, 0.0023, 0.563], ["Si", 0.6645, 0.3309, 0.5613], ["Si", 0.8356, 0.6657, 0.5616], ["Si", 0.8325, 0.1643, 0.5622], ["C", 0.1655, 0.6653, 0.551], ["C", 0.3345, 0.9995, 0.5499], ["C", 0.1664, 0.1679, 0.5481], ["C", 0.3322, 0.5019, 0.5494], ["C", 0.5027, 0.8339, 0.5504], ["C", 0.5005, 0.335, 0.5474], ["C", 0.6677, 0.6646, 0.5485], ["C", 0.8364, 0.9998, 0.5489], ["C", 0.6666, 0.1659, 0.5486], ["C", 0.8323, 0.4975, 0.549], ["C", 0.0019, 0.8344, 0.5489], ["C", 0.9997, 0.3317, 0.5494], ["Si", 0.1655, 0.6654, 0.5114], ["Si", 0.3335, 0.9989, 0.5096], ["Si", 0.1654, 0.167, 0.5092], ["Si", 0.3326, 0.5012, 0.5107], ["Si", 0.5009, 0.8333, 0.5111], ["Si", 0.501, 0.3346, 0.5088], ["Si", 0.6669, 0.6667, 0.5103], ["Si", 0.8337, 0.9995, 0.5105], ["Si", 0.6673, 0.1663, 0.5103], ["Si", 0.8337, 0.4992, 0.5106], ["Si", 0.9997, 0.8329, 0.5105], ["Si", 0.9999, 0.3337, 0.5108], ["C", 0.1667, 0.5, 0.4973], ["C", 0.3333, 0.8333, 0.4973], ["C", 0.1667, 1.0, 0.4973], ["C", 0.3333, 0.3333, 0.4973], ["C", 0.5, 0.6667, 0.4973], ["C", 0.5, 0.1667, 0.4973], ["C", 0.6667, 0.5, 0.4973], ["C", 0.8333, 0.8333, 0.4973], ["C", 0.6667, 1.0, 0.4973], ["C", 0.8333, 0.3333, 0.4973], ["C", 0.0, 0.6667, 0.4973], ["C", 0.0, 0.1667, 0.4973], ["Si", 0.1667, 0.5, 0.4585], ["Si", 0.3333, 0.8333, 0.4585], ["Si", 0.1667, 1.0, 0.4585], ["Si", 0.3333, 0.3333, 0.4585], ["Si", 0.5, 0.6667, 0.4585], ["Si", 0.5, 0.1667, 0.4585], ["Si", 0.6667, 0.5, 0.4585], ["Si", 0.8333, 0.8333, 0.4585], ["Si", 0.6667, 1.0, 0.4585], ["Si", 0.8333, 0.3333, 0.4585], ["Si", 0.0, 0.6667, 0.4585], ["Si", 0.0, 0.1667, 0.4585], ["C", 0.1667, 0.6667, 0.4456], ["C", 0.3333, 0.0, 0.4456], ["C", 0.1667, 0.1667, 0.4456], ["C", 0.3333, 0.5, 0.4456], ["C", 0.5, 0.8333, 0.4456], ["C", 0.5, 0.3333, 0.4456], ["C", 0.6667, 0.6667, 0.4456], ["C", 0.8333, 0.0, 0.4456], ["C", 0.6667, 0.1667, 0.4456], ["C", 0.8333, 0.5, 0.4456], ["C", 0.0, 0.8333, 0.4456], ["C", 0.0, 0.3333, 0.4456], ["Si", 0.1667, 0.6667, 0.4069], ["Si", 0.3333, 0.0, 0.4069], ["Si", 0.1667, 0.1667, 0.4069], ["Si", 0.3333, 0.5, 0.4069], ["Si", 0.5, 0.8333, 0.4069], ["Si", 0.5, 0.3333, 0.4069], ["Si", 0.6667, 0.6667, 0.4069], ["Si", 0.8333, 0.0, 0.4069], ["Si", 0.6667, 0.1667, 0.4069], ["Si", 0.8333, 0.5, 0.4069], ["Si", 0.0, 0.8333, 0.4069], ["Si", 0.0, 0.3333, 0.4069], ["C", 1.0, 0.5, 0.3941], ["C", 0.1667, 0.8333, 0.3941], ["C", 0.0, 0.0, 0.3941], ["C", 0.1667, 0.3333, 0.3941], ["C", 0.3333, 0.6667, 0.3941], ["C", 0.3333, 0.1667, 0.3941], ["C", 0.5, 0.5, 0.3941], ["C", 0.6667, 0.8333, 0.3941], ["C", 0.5, 1.0, 0.3941], ["C", 0.6667, 0.3333, 0.3941], ["C", 0.8333, 0.6667, 0.3941], ["C", 0.8333, 0.1667, 0.3941], ["Si", 1.0, 0.5, 0.3553], ["Si", 0.1667, 0.8333, 0.3553], ["Si", 0.0, 0.0, 0.3553], ["Si", 0.1667, 0.3333, 0.3553], ["Si", 0.3333, 0.6667, 0.3553], ["Si", 0.3333, 0.1667, 0.3553], ["Si", 0.5, 0.5, 0.3553], ["Si", 0.6667, 0.8333, 0.3553], ["Si", 0.5, 1.0, 0.3553], ["Si", 0.6667, 0.3333, 0.3553], ["Si", 0.8333, 0.6667, 0.3553], ["Si", 0.8333, 0.1667, 0.3553], ["C", 0.1667, 0.6667, 0.3423], ["C", 0.3333, 0.0, 0.3423], ["C", 0.1667, 0.1667, 0.3423], ["C", 0.3333, 0.5, 0.3423], ["C", 0.5, 0.8333, 0.3423], ["C", 0.5, 0.3333, 0.3423], ["C", 0.6667, 0.6667, 0.3423], ["C", 0.8333, 0.0, 0.3423], ["C", 0.6667, 0.1667, 0.3423], ["C", 0.8333, 0.5, 0.3423], ["C", 0.0, 0.8333, 0.3423], ["C", 0.0, 0.3333, 0.3423], ["H", 0.1667, 0.6667, 0.3204], ["H", 0.3333, 0.0, 0.3204], ["H", 0.1667, 0.1667, 0.3204], ["H", 0.3333, 0.5, 0.3204], ["H", 0.5, 0.8333, 0.3204], ["H", 0.5, 0.3333, 0.3204], ["H", 0.6667, 0.6667, 0.3204], ["H", 0.8333, 0.0, 0.3204], ["H", 0.6667, 0.1667, 0.3204], ["H", 0.8333, 0.5, 0.3204], ["H", 0.0, 0.8333, 0.3204], ["H", 0.0, 0.3333, 0.3204], ["Si", 0.9972, 0.5012, 0.9988], ["Si", 0.1667, 0.8356, 0.9983], ["Si", 0.0003, 0.9984, 0.9988], ["Si", 0.1665, 0.3298, 0.9978], ["Si", 0.3277, 0.6688, 0.9976], ["Si", 0.3397, 0.1717, 0.999], ["Si", 0.4978, 0.5033, 0.9977], ["Si", 0.6652, 0.8362, 0.9987], ["Si", 0.4978, 0.9958, 0.0089], ["Si", 0.6674, 0.3303, 0.9988], ["Si", 0.8318, 0.6682, 0.9982], ["Si", 0.8347, 0.1641, 0.0091], ["C", 0.1638, 0.6675, 0.0123], ["C", 0.334, 0.0021, 0.0131], ["C", 0.1683, 0.1656, 0.0119], ["C", 0.3296, 0.5004, 0.0113], ["C", 0.4977, 0.8299, 0.0133], ["C", 0.5034, 0.337, 0.012], ["C", 0.6654, 0.6693, 0.0117], ["C", 0.834, 0.9978, 0.0135], ["C", 0.6664, 0.1646, 0.0142], ["C", 0.8309, 0.4993, 0.0121], ["C", 0.9996, 0.8333, 0.0122], ["C", 0.0006, 0.3338, 0.0124], ["Si", 0.1652, 0.6665, 0.0507], ["Si", 0.3321, 0.9998, 0.0523], ["Si", 0.1678, 0.1669, 0.0507], ["Si", 0.3324, 0.4996, 0.0503], ["Si", 0.4988, 0.8308, 0.0523], ["Si", 0.501, 0.3355, 0.0507], ["Si", 0.6663, 0.6667, 0.0505], ["Si", 0.834, 0.9984, 0.0525], ["Si", 0.6665, 0.1672, 0.0536], ["Si", 0.8326, 0.5011, 0.0508], ["Si", 0.9999, 0.8327, 0.0508], ["Si", 0.0016, 0.3343, 0.0521], ["C", 0.1667, 0.5, 0.0644], ["C", 0.3333, 0.8333, 0.0644], ["C", 0.1667, 1.0, 0.0644], ["C", 0.3333, 0.3333, 0.0644], ["C", 0.5, 0.6667, 0.0644], ["C", 0.5, 0.1667, 0.0644], ["C", 0.6667, 0.5, 0.0644], ["C", 0.8333, 0.8333, 0.0644], ["C", 0.6667, 1.0, 0.0644], ["C", 0.8333, 0.3333, 0.0644], ["C", 0.0, 0.6667, 0.0644], ["C", 0.0, 0.1667, 0.0644], ["Si", 0.1667, 0.5, 0.1032], ["Si", 0.3333, 0.8333, 0.1032], ["Si", 0.1667, 1.0, 0.1032], ["Si", 0.3333, 0.3333, 0.1032], ["Si", 0.5, 0.6667, 0.1032], ["Si", 0.5, 0.1667, 0.1032], ["Si", 0.6667, 0.5, 0.1032], ["Si", 0.8333, 0.8333, 0.1032], ["Si", 0.6667, 1.0, 0.1032], ["Si", 0.8333, 0.3333, 0.1032], ["Si", 0.0, 0.6667, 0.1032], ["Si", 0.0, 0.1667, 0.1032], ["C", 0.1667, 0.6667, 0.1161], ["C", 0.3333, 0.0, 0.1161], ["C", 0.1667, 0.1667, 0.1161], ["C", 0.3333, 0.5, 0.1161], ["C", 0.5, 0.8333, 0.1161], ["C", 0.5, 0.3333, 0.1161], ["C", 0.6667, 0.6667, 0.1161], ["C", 0.8333, 0.0, 0.1161], ["C", 0.6667, 0.1667, 0.1161], ["C", 0.8333, 0.5, 0.1161], ["C", 0.0, 0.8333, 0.1161], ["C", 0.0, 0.3333, 0.1161], ["Si", 0.1667, 0.6667, 0.1548], ["Si", 0.3333, 0.0, 0.1548], ["Si", 0.1667, 0.1667, 0.1548], ["Si", 0.3333, 0.5, 0.1548], ["Si", 0.5, 0.8333, 0.1548], ["Si", 0.5, 0.3333, 0.1548], ["Si", 0.6667, 0.6667, 0.1548], ["Si", 0.8333, 0.0, 0.1548], ["Si", 0.6667, 0.1667, 0.1548], ["Si", 0.8333, 0.5, 0.1548], ["Si", 0.0, 0.8333, 0.1548], ["Si", 0.0, 0.3333, 0.1548], ["C", 1.0, 0.5, 0.1676], ["C", 0.1667, 0.8333, 0.1676], ["C", 0.0, 0.0, 0.1676], ["C", 0.1667, 0.3333, 0.1676], ["C", 0.3333, 0.6667, 0.1676], ["C", 0.3333, 0.1667, 0.1676], ["C", 0.5, 0.5, 0.1676], ["C", 0.6667, 0.8333, 0.1676], ["C", 0.5, 1.0, 0.1676], ["C", 0.6667, 0.3333, 0.1676], ["C", 0.8333, 0.6667, 0.1676], ["C", 0.8333, 0.1667, 0.1676], ["Si", 1.0, 0.5, 0.2064], ["Si", 0.1667, 0.8333, 0.2064], ["Si", 0.0, 0.0, 0.2064], ["Si", 0.1667, 0.3333, 0.2064], ["Si", 0.3333, 0.6667, 0.2064], ["Si", 0.3333, 0.1667, 0.2064], ["Si", 0.5, 0.5, 0.2064], ["Si", 0.6667, 0.8333, 0.2064], ["Si", 0.5, 1.0, 0.2064], ["Si", 0.6667, 0.3333, 0.2064], ["Si", 0.8333, 0.6667, 0.2064], ["Si", 0.8333, 0.1667, 0.2064], ["C", 0.1667, 0.6667, 0.2194], ["C", 0.3333, 0.0, 0.2194], ["C", 0.1667, 0.1667, 0.2194], ["C", 0.3333, 0.5, 0.2194], ["C", 0.5, 0.8333, 0.2194], ["C", 0.5, 0.3333, 0.2194], ["C", 0.6667, 0.6667, 0.2194], ["C", 0.8333, 0.0, 0.2194], ["C", 0.6667, 0.1667, 0.2194], ["C", 0.8333, 0.5, 0.2194], ["C", 0.0, 0.8333, 0.2194], ["C", 0.0, 0.3333, 0.2194], ["H", 0.1667, 0.6667, 0.2413], ["H", 0.3333, 0.0, 0.2413], ["H", 0.1667, 0.1667, 0.2413], ["H", 0.3333, 0.5, 0.2413], ["H", 0.5, 0.8333, 0.2413], ["H", 0.5, 0.3333, 0.2413], ["H", 0.6667, 0.6667, 0.2413], ["H", 0.8333, 0.0, 0.2413], ["H", 0.6667, 0.1667, 0.2413], ["H", 0.8333, 0.5, 0.2413], ["H", 0.0, 0.8333, 0.2413], ["H", 0.0, 0.3333, 0.2413], ["Sr", 0.7393, 0.8868, 0.6828], ["Sr", 0.6684, 0.5119, 0.6228], ["O", 0.6545, 0.1421, 0.7926], ["O", 0.6075, 0.8462, 0.8353], ["O", 0.6873, 0.8269, 0.5954], ["Tb", 0.0573, 0.833, 0.6921], ["O", 0.2437, 0.7242, 0.7908], ["O", 0.2667, 0.0316, 0.9081], ["O", 0.9825, 0.9911, 0.6681], ["Tb", 0.1777, 0.1318, 0.9373], ["Sr", 0.6468, 0.4623, 0.9375], ["Sr", 0.7381, 0.2916, 0.752], ["O", 0.4912, 0.5051, 0.9647], ["O", 0.1003, 0.6977, 0.7224], ["Tb", 0.0551, 0.2371, 0.8828], ["Sr", 0.7384, 0.2548, 0.6291], ["O", 0.6692, 0.1202, 0.9126], ["Sr", 0.9818, 0.1615, 0.6272], ["O", 0.8621, 0.708, 0.908], ["O", 0.1439, 0.4202, 0.6617], ["O", 0.4069, 0.3751, 0.7018], ["O", 0.3423, 0.6757, 0.5984], ["O", 0.8313, 0.6702, 0.9649], ["Sr", 0.3345, 0.4832, 0.6263], ["O", 0.5895, 0.3946, 0.8913], ["Sr", 0.0382, 0.9021, 0.8772], ["O", 0.9678, 0.1115, 0.8049], ["O", 0.9253, 0.6277, 0.662], ["O", 0.6368, 0.3209, 0.5938], ["O", 0.6415, 0.7392, 0.7799], ["O", 0.6698, 0.2928, 0.9667], ["Sr", 0.5742, 0.3127, 0.8119], ["O", 0.9801, 0.4792, 0.5973], ["Sr", 0.1743, 0.8916, 0.7599], ["O", 0.2083, 0.0424, 0.7185], ["Sr", 0.9861, 0.4696, 0.6945], ["O", 0.2353, 0.9244, 0.6589], ["O", 0.5305, 0.2824, 0.6494], ["O", 0.723, 0.3109, 0.7042], ["Tb", 0.8166, 0.8779, 0.8101], ["Tb", 0.3858, 0.22, 0.8758], ["Sr", 0.6663, 0.4853, 0.6885], ["O", 0.985, 0.9982, 0.9658], ["O", 0.8749, 0.7655, 0.8406], ["Tb", 0.7523, 0.6641, 0.7546], ["O", 0.6348, 0.8006, 0.9001], ["Sr", 0.8835, 0.2497, 0.943], ["O", 0.6697, 0.8659, 0.9665], ["Sr", 0.4451, 0.6091, 0.8107], ["O", 0.1726, 0.846, 0.5968], ["O", 0.1512, 0.3142, 0.9646], ["O", 0.159, 0.1396, 0.8559], ["O", 0.8463, 0.6696, 0.5945], ["Sr", 0.1376, 0.2085, 0.6962], ["Sr", 0.9763, 0.6321, 0.8125], ["Sr", 0.9841, 0.8431, 0.6272], ["O", 0.3161, 0.1277, 0.7894], ["Tb", 0.2072, 0.2185, 0.8128], ["O", 0.5237, 0.6964, 0.6564], ["O", 0.027, 0.019, 0.5952], ["Tb", 0.8553, 0.2396, 0.8141], ["Sr", 0.4533, 0.9469, 0.8137], ["O", 0.3535, 0.1693, 0.9661], ["O", 0.4931, 0.4874, 0.5939], ["O", 0.9348, 0.7855, 0.7809], ["O", 0.167, 0.3221, 0.5956], ["Sr", 0.4321, 0.1305, 0.6876], ["O", 0.266, 0.306, 0.9063], ["Sr", 0.3534, 0.0899, 0.6171], ["Sr", 0.7778, 0.3378, 0.8798], ["O", 0.7089, 0.0354, 0.65], ["O", 0.1837, 0.8592, 0.9658], ["Sr", 0.664, 0.63, 0.8707], ["O", 0.8475, 0.163, 0.8591], ["Tb", 0.7992, 0.8478, 0.9325], ["O", 0.625, 0.4302, 0.7637], ["O", 0.7976, 0.7307, 0.7114], ["Sr", 0.0376, 0.6732, 0.9356], ["Sr", 0.3478, 0.5599, 0.6936], ["O", 0.5015, 0.0957, 0.8557], ["O", 0.8201, 0.1548, 0.595], ["Sr", 0.4468, 0.0286, 0.9397], ["Tb", 0.6431, 0.9844, 0.8756], ["O", 0.145, 0.4128, 0.7244], ["O", 0.3324, 0.6922, 0.9653], ["Tb", 0.5594, 0.8645, 0.6225], ["O", 0.5011, 0.0047, 0.5968], ["O", 0.9679, 0.0518, 0.9105], ["O", 0.4232, 0.3905, 0.8361], ["Sr", 0.366, 0.3064, 0.7502], ["Sr", 0.1329, 0.6504, 0.6281], ["O", 0.9901, 0.4862, 0.9662], ["O", 0.0215, 0.4032, 0.9054], ["O", 0.9491, 0.4156, 0.7812], ["O", 0.2624, 0.4121, 0.7841], ["Tb", 0.1569, 0.521, 0.7636], ["Sr", 0.3105, 0.5158, 0.9338], ["O", 0.815, 0.4087, 0.8332]]}, "definitions": "The barrier for holes is the channel's valence edge less the insulator's, and that for electrons is the insulator's conduction edge less the channel's. By our own rule, the glass's valence edge passes over one filled level for every 20 anions, which in oxides usually puts it 0.2 to 0.7 eV under the highest, and with nitrogen can put it further. Its conduction edge passes over up to as many empty levels that are spread over fewer than ten atoms.", "run_times": ["r²SCAN and HSE06 on the channel's crystal in our DFT code (8 atoms): 8 s on 16 vCPUs (Intel Xeon).", "melt, quench and vibrations of the glass with PET-MAD, 6 runs (99 atoms): 1,376 to 3,976 s each on 4 vCPUs (AMD EPYC).", "r²SCAN relaxation of the glass in our DFT code, 6 runs (99 atoms): 229 to 599 s each on 16 vCPUs (Intel Xeon).", "levels of the glass in our DFT code, once with HSE06 and twice with dielectric-dependent PBE0, 6 runs (99 atoms): 344 to 666 s each on 16 vCPUs (Intel Xeon).", "melt and quench of the insulator on the channel with PET-MAD, 10 runs (266 atoms): 1,150 to 1,817 s each on 16 vCPUs (AMD EPYC).", "r²SCAN relaxation of the stack in our DFT code, 10 runs (362 atoms): 271 to 878 s each on 16 vCPUs (Intel Xeon)."]}